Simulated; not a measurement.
{"formula": "YHfIn6", "space_group": "P4/mmm", "property": "electric field gradients and quadrupole couplings", "method": {"name": "r²SCAN", "program": "dft", "known_error": "In our tests on 74 crystals, 83 quadrupole couplings of various elements lay typically 10% from the measured ones, and within 25% four times in five, though small ones can be far off."}, "notes": ["The gradients are for atoms at rest. Vzz is the tensor's principal value of largest size. A coupling is the size of eQVzz/h, for the isotope's tabulated quadrupole moment Q (Stone, IAEA, INDC(NDS)-0833, 2021). A site's number counts its element's sites in the structure's order.", "Spin–orbit coupling is left out, which can move the gradients at and beside Hf and In. In our tests it moved some heavy elements' by next to nothing, and Bi's in Bi₂Se₃ by over half."], "caution": "Some of these results are doubtful; see the notes after them.", "structure": {"cell": {"a": 4.547, "c": 9.026}, "sites": [["Y", "1a", 0, 0, 0], ["Hf", "1b", 0, 0, 0.5], ["In", "1c", 0.5, 0.5, 0], ["In", "1d", 0.5, 0.5, 0.5], ["In", "4i", 0, 0.5, 0.2583]], "relaxed_in": "r²SCAN", "starting_structure": "a calculated one from the Alexandria database"}, "values": {"sites": {"Y": {"Vzz_1e21_V_per_m2": 1.9, "asymmetry": 0.0}, "Hf": {"Vzz_1e21_V_per_m2": -5.93, "asymmetry": 0.0, "isotope": "177Hf", "quadrupole_coupling_size_MHz": 483, "highest_NQR_line_MHz": 103}, "In1": {"Vzz_1e21_V_per_m2": 12.0, "asymmetry": 0.0, "Vzz_axis": "along c", "isotope": "115In", "quadrupole_coupling_size_MHz": 225, "highest_NQR_line_MHz": 37.5}, "In2": {"Vzz_1e21_V_per_m2": 12.1, "asymmetry": 0.0, "Vzz_axis": "along c", "isotope": "115In", "quadrupole_coupling_size_MHz": 226, "highest_NQR_line_MHz": 37.7}, "In3": {"Vzz_1e21_V_per_m2": 12.5, "asymmetry": 0.06, "Vzz_axis": "at right angles to c", "isotope": "115In", "quadrupole_coupling_size_MHz": 234, "highest_NQR_line_MHz": 38.9}}}, "ground_state": {"method": "r²SCAN", "program": "dft", "energy_above_hull_meV_per_atom": 39, "magnetic_order": "none"}, "notes_on_the_results": {"notes": ["By Löwdin's projections, In1's p orbital along the axis of Vzz holds 0.56 electrons, and the two across it 0.74 each on average; In2's p orbital along the axis of Vzz holds 0.57 electrons, and the two across it 0.75 each on average; In3's p orbital along the axis of Vzz holds 0.57 electrons, and the two across it 0.74 each on average. These counts move charge from anions to cations, so they compare only between sites with like neighbours, and to about 0.03 electron. In our tests an imbalance of under 0.2 electron followed the gradient poorly.", "At Y and Hf, a coarser mesh of k-points may change the gradient by up to a quarter, or by 0.04 × 10²¹ V/m² where it is small."]}, "run_times": {"this_property": ["r²SCAN single point with electric field gradients (8 atoms, 2,028 k-points): 15 s on 16 vCPUs (AMD EPYC).", "r²SCAN single point with electric field gradients (8 atoms, 980 k-points): 27 s on 4 vCPUs (AMD EPYC).", "r²SCAN single point (8 atoms, 486 k-points): 26 s on 4 vCPUs (AMD EPYC).", "Together these used 7.5 vCPU-minutes."]}}